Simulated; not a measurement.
{"film": "Ir", "face": "Ir(111)", "precursor": "Ir(EtCp)(chd)", "co_reactants": ["CH3CH(CH3)OH"], "abbreviations": {"EtCpH": "1-ethylcyclopentadiene, C7H10", "EtCp": "ethylcyclopentadienyl, C7H9", "chd": "1,3-cyclohexadiene, C6H8", "C6H6": "benzene, C6H6"}, "about": "A calculated cycle of thermal atomic layer deposition (ALD), in growth on one face of the film itself, so it says nothing of nucleation on another material. Its values are calculated, and use a measurement only where they say so. The precursor and the process may never have been tried, and volatility wasn't calculated. * marks an adsorbed species, (g) a gas and (s) a solid. Formulas show which atoms are joined, and no multiple bonds.", "caveat": "In rev-vdW-DF2's tests of this slab with Cl, CO and an adatom, a finer k-mesh than the energies' moved an energy of adsorption by up to 0.02 eV (1.0%), a wider cell (where the site was the same) by 0.05 eV (2.3%), and more held layers by 0.06 eV (2.9%), where the percentages are of those energies' mean size.", "series": ["Thermal ALD on Ir(111) with CH3CH(CH3)OH, in which the metal's precursor changes", "Thermal ALD on Ir(111) from Ir(EtCp)(chd), in which the co-reactant changes", "Thermal ALD from Ir(EtCp)(chd) and CH3CH(CH3)OH, in which the film or its face changes"], "conditions": "Ir(EtCp)(chd) at 10 Pa for 2 s, then CH3CH(CH3)OH at 100 Pa for 10 s, each followed by 5 s in vacuum.", "method": {"slab": "The slab was cut from the crystal at rev-vdW-DF2's lattice (a = 3.859 Å), and is 11.1 Å thick, with its lowest 67% of atoms held.", "dft": "Plane-wave PAW DFT in our DFT code. Each adsorbed fragment and each step was calculated alone on a slab about 11 to 14 Å wide. Learned potentials proposed poses and paths, and rev-vdW-DF2 gave the structures and the adsorbates' harmonic vibrations. r²SCAN+rVV10, optB88-vdW and RPBE are single points on those. optB88-vdW is close kin to rev-vdW-DF2, so their agreement shows little. RPBE has no dispersion, and can leave a molecule unbound on those structures, which acts as a false barrier to its landing, so its kinetics means little for bulky precursors.", "network": "The steps were listed by rule: the loss of each ligand, the scissions of small fragments, chosen transfers of H and of ligands, and the ways to volatile products. A step outside that list may be faster. A metal complex or silane that any of our cycles doses is taken only in the pose in which it lands, even where a step makes it on the face. Some have a form that is lower by 0.2 to about 2 eV, so such a step can be far too slow. A larger ligand breaks down only by the one or two routes that a rough search with the learned potential PET-MAD found easiest, and takes H in one order. That choice matters: for one Ru precursor, adding other cycles' carbon fragments cut the growth 7 to 600 times, and the precursor's own deposition thousands of times.", "rates": "Harmonic transition-state theory, on the adsorbates' own modes less a saddle's lowest, with those under 50 cm⁻¹ raised to that, and ideal gases with their full entropy. There's no tunnelling, and equivalent paths count once. Diffusion and a molecule's landing in its adsorbed state are assumed to have no barrier. An atom joins or leaves a solid, with no barrier, as a bare adatom. On a flat face a lone one usually lies well above the solid, so the last ligand may leave more easily at a real step or island. A metal atom can also do so with one of the face's O, as at a kink, and in a further run with one halogen. Either can give etching, which may or may not be real. Where DFT's layers of a compound film's own elements, or of Al or Zn, gather into islands, atoms also pass straight between those and the solids, which can speed etching as well as growth, though a step's values are a lone adatom's. Other atoms first have to leave theirs.", "simulation": "Our own mean-field rate equations, with 15 sites a nm² and nothing fitted to measurements, ran from the clean face for up to 100 cycles. Residues can go on building up for thousands, so even a growth that isn't marked as still changing may later fall, or stop. By-products never return, one with a metal, Si or B but no C or H leaves no faster than its vapour pressure in that functional allows (where it isn't also a reactant, and the calculated solids and 100 Pa of O2 can make it up; RPBE's is often many powers of ten above the others', and can give false etching), and the face keeps its structure. In a cycle, residues stay on top and block the face, and a solid that their chemical potentials favour is only noted. The precursor was also run by itself, on the steps that all its cycles on this face share, and once more with its metal's carbides, nitrides, oxides and phosphides free to grow and one atomic layer of the film within reach. Any carbon of its own can also become graphite, with no barrier, in a third such run, and in no other. In those three its own O, and its N except on a nitride, are crowded as its other fragments are. No other solid has a surface of its own, so the model can miss the growth of an oxide that ends a real window. The cycles ended sooner only where they repeated exactly, or were very slow to integrate. Any others are marked as still changing if their deposit varied by over 5% plus 0.005 atoms a nm² in the last 30, unless they swing. A swing's mean can depend on the time steps. Bare foreign adatoms that are under 1e-20 a site name no solid, unless the face also holds islands of them, or bare carbon chains.", "crowding": "A fragment's binding weakens as in DFT's layers of it, or of one with the same two or more atoms other than H, and steeply beyond the densest, which a small cell can make too sharp for a large ligand. Any other, and NH3, is raised by the layer's spreading pressure times its van der Waals footprint, and if it's volatile by at most its binding. Any attraction in DFT's layers is left out, unless single atoms gather into islands. A gas with a calculated vapour pressure counts as volatile above 1e-4 Pa, a sharp switch that can itself start or stop the growth. Only this cycle's own layers lend their curves, so another cycle on this face may crowd the same fragment differently. A molecule that may lie on top of the layer takes almost no room, so one that evaporates slowly can pile up past a layer. A metal complex's saddle is raised as its reactants are, and any other by the mean of its two sides. There are no hydrogen bonds between unlike species, so NH3 and H2O are hindered too much. In 5678 of our rev-vdW-DF2 calculations of a fragment or a saddle in a layer of another, made after this rule was chosen, the mean rise was 0.52 eV, and 0.80 eV by this rule, whose mean error was 0.50 eV (77% of the rises' mean size). 40% of those layers were of O, CO, Cl or F, and 75% on pure metals. A full layer can jam, since a step's products need their whole size in it, which can give a false lack of growth. Growth can be very sensitive to those sizes: making one residue 7% smaller cut one cycle's a hundredfold, and giving fragments that differ only in H their own sizes, in place of one, moved some onsets by over 200 K, in several functionals alike. The model also assumes that H crowds only H, that bare metal atoms crowd only each other, that a co-reactant's own O, N, halogen, Si, B, Al or Zn species crowd only each other (but for O beside a halide or oxide precursor), and that all the rest crowd each other. In DFT's layers those groups do crowd each other. The assumption stands in for a real layer's defects and for reactions on top of it, so the groups' amounts can add up to more than a real face holds. One further run has a single group. Where a layer was calculated in two cells, and its lone fragment binds more strongly in the wider one than in the narrower, that gain is left out, as is any smaller repulsion."}, "checks_against_measurements": ["This model missed our pass mark against published processes (70% of each outcome right, and temperatures within 50 K, better than guessing their median and 75% in order). So did an earlier version, whose cases guided its changes. It ran at its own doses, on flat faces, and is fitted to no case, but wasn't built blind to any. Growth counted, self-limited or not, at any temperature that the paper tried, unless one foreign solid stayed favoured. The figures are rev-vdW-DF2's. Its new cases are too few for a pass. Of 6 processes that grew the metal, it grew it in 3, but all of those are just old cases with one more dose. In 6 that grew an oxide or a nitride, it grew no metal, but nothing else either. For 7 precursors, its temperatures of decomposition were a mean 219 K from the published ones (42% of the absolute temperature; +162 K with its sign), or 120 K (23%; +40 K) if their carbon can become graphite, against 85 K for guessing their median. Many of the published ones are only upper bounds, and one is disputed. On the old cases, which are no test of the changes, it grew the metal in 19 of the 24 that did (RPBE in 4, and rev-vdW-DF2 in 2 if every adsorbate crowds every other), and wrongly in 3 of the 11 that didn't. It was off by 78 K (16%; +58 K) in 18 lowest reported temperatures of growth, against 47 K for guessing, and by 267 K (50%; +255 K) in 8 of decomposition, or 126 K (24%; +37 K) with graphite, against 86 K. Temperatures outside 50 to 650 °C count as those ends, and without graphite 9 of the 15 precursors didn't decompose below 650 °C. Most of the processes that grew the metal burn the ligands of Ru, Rh or Ir, and none confirms the model's growth from a chloride, or of a silicide or an aluminide.", "Against the tabulated enthalpies of 26 whole reactions of 12 precursors (halides, carbonyls and RuO₄), for each molecule of precursor, the mean absolute error was 1.57 eV (47% of the mean size) in rev-vdW-DF2, 1.59 (47%) in r²SCAN+rVV10, 1.94 (57%) in optB88-vdW and 1.76 (52%) in RPBE. Every one was too far uphill in every method, so the methods' spread doesn't show this error. VASP repeated three of them in all but RPBE, and was a further 0.05 to 0.36 eV uphill (2% to 13% of the error). In rev-vdW-DF2, 93 differences between them of over 0.3 eV (5.1 on average) were 15% off, and 95% had the right sign. So rev-vdW-DF2 missed our pass mark (0.5 eV and 15%). For 3 that burn two precursors' ligands, the mean absolute error was 5.53 eV (8.9% of the mean size) in rev-vdW-DF2, 4.46 (7.1%) in r²SCAN+rVV10, 5.67 (9.1%) in optB88-vdW and 4.88 (7.8%) in RPBE. So rev-vdW-DF2 missed our pass mark (the same).", "Against 15 barriers of small molecules on Ru, Rh, Ir and NiAl, derived from measurements (three are those of functionals that match molecular beams, one of them RPBE), the mean absolute error was 0.41 eV (46% of the mean size) in rev-vdW-DF2, 0.50 (55%) in r²SCAN+rVV10, 0.35 (39%) in optB88-vdW and 0.16 (18%) in RPBE. On average rev-vdW-DF2 put the 7 from the gas 0.56 eV (77%) too low, the 5 splittings on the surface 0.29 eV (31%) too low and the 3 recombinations 0.28 eV (22%) too high. In rev-vdW-DF2, 29 differences between them of over 0.2 eV (0.87 on average) were 58% off, and 86% had the right sign. So rev-vdW-DF2 missed our pass mark (0.2 eV and 25%, with differences under 50% off and 85% right in sign). RPBE met it. Trends between faces are barely tested. No measured case had a halogen, a precursor or a large ligand, or was on Mo or a silicide.", "Against 9 binding energies of H, O and small molecules on Ru, Rh and Ir, derived from measurements, the mean absolute error was 0.33 eV (29% of the mean size) in rev-vdW-DF2, 0.49 (43%) in r²SCAN+rVV10, 0.33 (29%) in optB88-vdW and 0.29 (25%) in RPBE. In rev-vdW-DF2, all of them were too strong. RPBE's error is mostly that of NH₃ and two alkanes, which it binds too weakly or not at all. In rev-vdW-DF2, 7 differences between them of over 0.2 eV (0.61 on average) were 25% off, and 100% had the right sign. So rev-vdW-DF2 missed our pass mark (0.2 eV and 25%, with differences under 50% off and 85% right in sign). Trends between faces are barely tested. No measured case had a halogen, a precursor or a large ligand, or was on Mo or a compound."], "this_network": {"fragments": 97, "steps": {"with a saddle": 123, "with no saddle on their lowest proposed path": 1, "with an estimated top": 4}, "layers": 12}, "how_steps_are_given": "Each functional's list is the reaction energy and the barrier (electronic, in eV), and log10 of the rate constant per second at 200, 300 and 400 °C. All are for the bare face, and count from reactants that lie apart, so crowding changes them. A rate is the constant times each reactant's coverage, and a landing's is for one site at its dose's pressure. The bonds and the prefactor are rev-vdW-DF2's, and the prefactor goes with the electronic barrier at 300 °C. The lists of fastest steps rank only scissions, chosen transfers and desorption, and not additions or most other reverse steps, which may be faster.", "cycle": {"simulation": "rev-vdW-DF2's at 400 °C", "outcome": "no growth of Ir, with solid C favoured", "route": "A closed route for one unit of film, which doesn't run at any useful rate. It's pieced together from the commonest steps in any of that simulation's cycles, with a preference for taking up a co-reactant and for ordinary by-products.", "net": {"reaction": "Ir(EtCp)(chd)(g) + 9/2 CH3CH(CH3)OH(g) → Ir(s) + 9/2 CH3C(CH3)O(g) + 13/2 C2H4(g)", "electronic energy, and free energy at 200, 300 and 400 °C with each gas at 1 bar, in eV": {"rev-vdW-DF2": [4.42, -1.15, -2.16, -3.17], "r²SCAN+rVV10": [4.96, -0.6, -1.62, -2.63], "optB88-vdW": [3.97, -1.6, -2.61, -3.62], "RPBE": [2.55, -3.02, -4.03, -5.04]}, "agreement": "The functionals agree on the sign at 300 °C, where they differ by up to 2.41 eV, or 93% of its mean size.", "by_other_methods": {"about": "Enthalpy at 298 K, partly from measurement. The gases and the solid's free atoms are in each method, in Gaussians, with rev-vdW-DF2's vibrations. The atoms condense by their elements' measured enthalpies of sublimation (CRC Handbook, 2000), and a compound forms from its elements in rev-vdW-DF2. It has no spin–orbit coupling, whose lowering of a heavy atom would put deposition further downhill. No rate or simulation uses it. Against the tabulated enthalpies of 12 reductions of gaseous halides and oxides by H₂, the mean absolute error was 0.46 eV (20% of the mean size) in ωB97M-V, 0.55 (23%) in ωB97M(2) and 0.35 (15%) in CCSD(T). So ωB97M-V missed our pass mark (0.5 eV and 15%). On the 26 reactions by which the slabs' methods were checked, the mean absolute error was 0.72 eV (21% of the mean size) in ωB97M-V, 0.85 (25%) in ωB97M(2) and 0.32 (9.4%) in CCSD(T). On the 3 that burn ligands, the mean absolute error was 1.68 eV (2.7% of the mean size) in ωB97M-V, 1.68 (2.7%) in ωB97M(2) and 0.32 (2.1%) in CCSD(T) (on the 1 that gave a value). No scored case had Rh or Ir.", "enthalpy_at_25_°C_eV": {"CCSD(T)": 4.4, "ωB97M-V": 4.18, "ωB97M(2)": 5.14}}}, "doses": [{"dose": "Ir(EtCp)(chd)", "sum": "Ir(EtCp)(chd)(g) + 4 CCHCHC(C)CHC* + 11 CCHCHC* → Ir(s) + CCHCHCHC* + 16 CHCCHCHC*", "steps": [{"step": "Ir(EtCp)(chd)(g) → Ir(EtCp)(chd)*", "rev-vdW-DF2": [-1.29, 0.0, 3.6, 3.6, 3.5], "r²SCAN+rVV10": [-1.71, 0.0, 3.6, 3.6, 3.5], "optB88-vdW": [-1.39, 0.0, 3.6, 3.6, 3.5], "RPBE": [0.55, 0.55, -7.9, -6.9, -6.1]}, {"step": "Ir(EtCp)(chd)* → Ir(cyclo[CH2CHCHCHCHCH])(EtCp)* + H*", "rev-vdW-DF2": [-2.67, 0.52, 8.6, 9.6, 10.2], "r²SCAN+rVV10": [-2.94, 0.67, 7.0, 8.2, 9.1], "optB88-vdW": [-2.51, 0.51, 8.7, 9.6, 10.2], "RPBE": [-1.53, 0.06, 13.0, 13.1, 13.1], "bonds_at_the_saddle": "C–H 1.61 Å", "log10_prefactor": 14.1}, {"step": "Ir(cyclo[CH2CHCHCHCHCH])(EtCp)* → Ir(EtCp)* + cyclo[CH2CHCHCHCHCH]*", "rev-vdW-DF2": [-0.89, 0.58, 6.9, 7.9, 8.7], "r²SCAN+rVV10": [-1.0, 0.59, 6.8, 7.8, 8.6], "optB88-vdW": [-0.86, 0.59, 6.7, 7.8, 8.6], "RPBE": [-1.2, 0.55, 7.1, 8.1, 8.8], "bonds_at_the_saddle": "Ir–C 2.45 Å", "log10_prefactor": 13.0}, {"step": "Ir(EtCp)* → Ir(cyclo[C(CHCH3)CHCHCHCH])* + H*", "rev-vdW-DF2": [0.16, 0.78, 5.8, 7.0, 7.9], "r²SCAN+rVV10": [0.04, 0.83, 5.3, 6.6, 7.5], "optB88-vdW": [0.23, 0.81, 5.5, 6.8, 7.7], "RPBE": [0.61, 0.95, 4.0, 5.5, 6.6], "bonds_at_the_saddle": "C–H 1.87 Å", "log10_prefactor": 13.9}, {"step": "Ir(cyclo[C(CHCH3)CHCHCHCH])* → Ir* + cyclo[C(CHCH3)CHCHCHCH]*", "rev-vdW-DF2": [-0.03, 0.7, 2.7, 4.2], "r²SCAN+rVV10": [-0.05, 1.29, -0.6, 1.7, 3.3], "optB88-vdW": [0.04, 0.7, 2.7, 4.2], "RPBE": [0.49, 1.71, -5.0, -2.0, 0.2], "bonds_at_the_saddle": "Ir–C 2.68 Å", "log10_prefactor": 13.0}, {"step": "cyclo[C(CHCH3)CHCHCHCH]* → cyclo[C(CHCH2)CHCHCHCH]* + H*", "rev-vdW-DF2": [-0.11, 0.69, 6.5, 7.6, 8.4], "r²SCAN+rVV10": [-0.17, 0.67, 6.8, 7.9, 8.6], "optB88-vdW": [-0.03, 0.81, 5.4, 6.7, 7.6], "RPBE": [0.09, 0.87, 4.6, 6.1, 7.1], "bonds_at_the_saddle": "C–H 1.48 Å", "log10_prefactor": 13.7}, {"step": "cyclo[C(CHCH2)CHCHCHCH]* → cyclo[C(CHCH)CHCHCHCH]* + H*", "rev-vdW-DF2": [0.07, 0.71, 6.8, 8.0, 8.8], "r²SCAN+rVV10": [-0.05, 0.63, 7.7, 8.7, 9.4], "optB88-vdW": [0.15, 0.82, 5.6, 7.0, 7.9], "RPBE": [0.12, 0.77, 6.1, 7.4, 8.3], "bonds_at_the_saddle": "C–H 1.47 Å", "log10_prefactor": 14.2}, {"step": "cyclo[C(CHCH)CHCHCHCH]* → cyclo[C(CHC)CHCHCHCH]* + H*", "rev-vdW-DF2": [0.06, 0.56, 8.6, 9.4, 10.0], "r²SCAN+rVV10": [0.03, 0.53, 8.9, 9.7, 10.3], "optB88-vdW": [0.1, 0.62, 8.0, 8.9, 9.6], "RPBE": [0.09, 0.58, 8.3, 9.2, 9.8], "bonds_at_the_saddle": "C–H 1.54 Å", "log10_prefactor": 14.3}, {"step": "cyclo[C(CHC)CHCHCHCH]* → cyclo[C(CHC)CCHCHCH]* + H*", "rev-vdW-DF2": [0.53, 1.11, 2.8, 4.6, 5.9], "r²SCAN+rVV10": [0.48, 1.11, 2.7, 4.6, 5.9], "optB88-vdW": [0.61, 1.22, 1.5, 3.6, 5.0], "RPBE": [0.58, 1.19, 1.9, 3.9, 5.3], "bonds_at_the_saddle": "C–H 1.56 Å", "log10_prefactor": 14.3}, {"step": "cyclo[CH2CHCHCHCHCH]* → C6H6* + H*", "rev-vdW-DF2": [-0.47, 0.44, 9.3, 9.9, 10.4], "r²SCAN+rVV10": [-0.54, 0.41, 9.6, 10.2, 10.6], "optB88-vdW": [-0.41, 0.54, 8.2, 9.0, 9.6], "RPBE": [-0.35, 0.55, 8.1, 9.0, 9.6], "bonds_at_the_saddle": "C–H 1.50 Å", "log10_prefactor": 13.8}, {"step": "cyclo[C(CHC)CCHCHCH]* → cyclo[C(CHC)CCCHCH]* + H*", "rev-vdW-DF2": [0.47, 1.09, 3.6, 5.5, 6.9], "r²SCAN+rVV10": [0.55, 1.16, 3.0, 5.0, 6.4], "optB88-vdW": [0.32, 1.01, 4.5, 6.3, 7.5], "RPBE": [0.08, 0.84, 6.3, 7.8, 8.8], "bonds_at_the_saddle": "C–H 1.49 Å", "log10_prefactor": 15.2}, {"step": "C6H6* → cyclo[CCHCHCHCHCH]* + H*", "rev-vdW-DF2": [0.56, 1.2, 2.2, 4.2, 5.7], "r²SCAN+rVV10": [0.47, 1.16, 2.6, 4.5, 5.9], "optB88-vdW": [0.62, 1.29, 1.2, 3.4, 4.9], "RPBE": [0.6, 1.26, 1.6, 3.7, 5.2], "bonds_at_the_saddle": "C–H 1.58 Å", "log10_prefactor": 14.7}, {"step": "cyclo[C(CHC)CCCHCH]* → CCHCHC(C)CHC*", "note": "Its top is the highest of several saddles.", "rev-vdW-DF2": [-0.96, 0.18, 11.5, 11.8, 12.0], "r²SCAN+rVV10": [-1.16, 0.16, 11.7, 11.9, 12.1], "optB88-vdW": [-0.8, 0.26, 10.6, 11.0, 11.3], "RPBE": [-0.69, 0.26, 10.6, 11.0, 11.3], "bonds_at_the_saddle": "C–C 1.81 Å", "log10_prefactor": 13.3}, {"step": "CCHCHC(C)CHC* → CCHCHCCHC* + C*", "times": "5", "rev-vdW-DF2": [0.07, 1.46, -2.2, 0.4, 2.3], "r²SCAN+rVV10": [-0.01, 1.42, -1.8, 0.8, 2.6], "optB88-vdW": [0.04, 1.51, -2.7, 0.1, 2.0], "RPBE": [0.05, 1.61, -3.8, -0.9, 1.2], "bonds_at_the_saddle": "C–C 2.71 Å", "log10_prefactor": 13.3}, {"step": "cyclo[CCHCHCHCHCH]* → cyclo[CCCHCHCHCH]* + H*", "rev-vdW-DF2": [0.26, 1.01, 3.8, 5.6, 6.9], "r²SCAN+rVV10": [0.37, 2.1, 4.2, 5.7], "optB88-vdW": [0.09, 0.84, 5.6, 7.1, 8.1], "RPBE": [-0.25, 0.51, 9.1, 10.0, 10.7], "bonds_at_the_saddle": "C–H 1.23 Å", "log10_prefactor": 14.5}, {"step": "cyclo[CCCHCHCHCH]* → CCHCHCHCHC*", "rev-vdW-DF2": [-0.6, 1.0, 3.3, 5.1, 6.3], "r²SCAN+rVV10": [-0.85, 1.04, 2.9, 4.7, 6.0], "optB88-vdW": [-0.36, 1.08, 2.5, 4.4, 5.7], "RPBE": [-0.09, 1.03, 3.0, 4.8, 6.1], "bonds_at_the_saddle": "C–C 1.85 Å", "log10_prefactor": 13.9}, {"step": "CCHCHCHCHC* → CCHCHCHCC* + H*", "rev-vdW-DF2": [0.47, 1.58, -1.3, 3.4], "r²SCAN+rVV10": [0.55, 1.74, -3.0, 0.0, 2.2], "optB88-vdW": [0.34, 1.5, -0.5, 2.1, 4.0], "RPBE": [0.12, 1.29, 1.7, 4.0, 5.5], "bonds_at_the_saddle": "C–H 1.41 Å", "log10_prefactor": 15.3}, {"step": "CCHCHCCHC* → CHCCHCHC* + C*", "times": "5", "rev-vdW-DF2": [0.17, 1.29, -0.2, 2.1, 3.8], "r²SCAN+rVV10": [0.1, 1.31, -0.5, 1.9, 3.6], "optB88-vdW": [0.2, 1.27, -0.1, 2.2, 3.9], "RPBE": [0.21, 1.31, -0.4, 1.9, 3.6], "bonds_at_the_saddle": "C–C 2.23 Å", "log10_prefactor": 13.4}, {"step": "CCHCHCHCC* → CCHCHCHC* + C*", "rev-vdW-DF2": [-0.56, 0.9, 4.0, 5.6, 6.7], "r²SCAN+rVV10": [-0.75, 0.92, 3.8, 5.4, 6.6], "optB88-vdW": [-0.4, 1.0, 3.0, 4.8, 6.0], "RPBE": [-0.23, 1.04, 2.5, 4.4, 5.7], "bonds_at_the_saddle": "C–C 1.92 Å", "log10_prefactor": 13.5}, {"step": "C* + H* → CH*", "times": "11", "rev-vdW-DF2": [-0.47, 0.63, 6.5, 7.6, 8.4], "r²SCAN+rVV10": [-0.37, 0.68, 6.0, 7.2, 8.1], "optB88-vdW": [-0.5, 0.66, 6.2, 7.3, 8.2], "RPBE": [-0.54, 0.62, 6.6, 7.7, 8.5], "bonds_at_the_saddle": "C–H 1.53 Å", "log10_prefactor": 13.2}, {"step": "CCHCHC* + CH* → CHCCHCHC*", "times": "11", "note": "Its lowest proposed path had no saddle. Any further barrier is the height of a pose on that path over the lowest one.", "rev-vdW-DF2": [0.46, -1.8, 0.8, 2.7], "r²SCAN+rVV10": [0.66, 1.61, -4.1, -1.0, 1.1], "optB88-vdW": [0.28, 1.27, -0.4, 2.0, 3.6], "RPBE": [0.27, 1.25, -0.3, 2.1, 3.7], "log10_prefactor": 13.1}, {"step": "Ir* → Ir(s)", "reaction_energy_eV": {"rev-vdW-DF2": -1.83, "r²SCAN+rVV10": -1.93, "optB88-vdW": -1.73, "RPBE": -1.72}}]}, {"dose": "CH3CH(CH3)OH", "sum": "9/2 CH3CH(CH3)OH(g) + CCHCHCHC* + 16 CHCCHCHC* → 4 CCHCHC(C)CHC* + 9/2 CH3C(CH3)O(g) + 11 CCHCHC* + 13/2 C2H4(g)", "steps": [{"step": "CH3CH(CH3)OH(g) → CH3CH(CH3)OH*", "times": "9/2", "rev-vdW-DF2": [-0.86, 0.0, 5.0, 5.0, 4.9], "r²SCAN+rVV10": [-1.09, 0.0, 5.0, 5.0, 4.9], "optB88-vdW": [-0.91, 0.0, 5.0, 5.0, 4.9], "RPBE": [0.03, 0.03, 0.3, 0.6, 0.8]}, {"step": "CH3CH(CH3)OH* → CH3CH(CH3)O* + H*", "times": "9/2", "rev-vdW-DF2": [0.05, 0.71, 7.0, 8.0, 8.6], "r²SCAN+rVV10": [-0.05, 0.75, 6.6, 7.6, 8.3], "optB88-vdW": [0.05, 0.75, 6.6, 7.6, 8.3], "RPBE": [0.33, 0.9, 5.0, 6.3, 7.2], "bonds_at_the_saddle": "O–H 1.46 Å", "log10_prefactor": 14.2}, {"step": "CH3CH(CH3)O* → CH3C(CH3)O* + H*", "times": "9/2", "rev-vdW-DF2": [-0.27, 0.25, 12.0, 12.2, 12.4], "r²SCAN+rVV10": [-0.34, 0.25, 12.0, 12.2, 12.4], "optB88-vdW": [-0.19, 0.28, 11.7, 11.9, 12.1], "RPBE": [-0.04, 0.2, 12.5, 12.6, 12.7], "bonds_at_the_saddle": "C–H 1.54 Å", "log10_prefactor": 14.4}, {"step": "CCHCHCHC* → CHCHCHC* + C*", "rev-vdW-DF2": [0.59, 1.66, -4.9, -1.9, 0.2], "r²SCAN+rVV10": [0.45, 1.64, -4.8, -1.8, 0.3], "optB88-vdW": [0.71, 1.67, -5.1, -2.1, 0.1], "RPBE": [0.73, 1.72, -5.6, -2.5, -0.3], "bonds_at_the_saddle": "C–C 2.58 Å", "log10_prefactor": 12.6}, {"step": "CHCCHCHC* → CCHCHC* + CH*", "times": "12", "note": "Its lowest proposed path had no saddle. Any further barrier is the height of a pose on that path over the lowest one.", "rev-vdW-DF2": [-0.46, 3.3, 4.9, 6.1], "r²SCAN+rVV10": [-0.66, 0.95, 3.2, 4.9, 6.1], "optB88-vdW": [-0.28, 0.99, 2.8, 4.5, 5.8], "RPBE": [-0.27, 0.98, 2.9, 4.6, 5.8], "log10_prefactor": 13.2}, {"step": "CH3C(CH3)O* → CH3C(CH3)O(g)", "times": "9/2", "rev-vdW-DF2": [0.82, 0.82, 10.6, 12.0, 13.0], "r²SCAN+rVV10": [1.09, 1.09, 7.7, 9.6, 10.9], "optB88-vdW": [0.81, 0.81, 10.7, 12.1, 13.0], "RPBE": [-0.49, 0.0, 13.0, 13.1, 13.1], "log10_prefactor": 19.2}, {"step": "CHCHCHC* → CCHCHC* + H*", "rev-vdW-DF2": [-0.28, 0.32, 11.0, 11.4, 11.7], "r²SCAN+rVV10": [-0.36, 0.27, 11.6, 11.9, 12.1], "optB88-vdW": [-0.21, 0.43, 9.9, 10.5, 11.0], "RPBE": [-0.22, 0.39, 10.3, 10.8, 11.2], "bonds_at_the_saddle": "C–H 1.46 Å", "log10_prefactor": 14.3}, {"step": "CCHCHC* → CHCHC* + C*", "times": "2", "rev-vdW-DF2": [0.53, 1.65, -3.9, -0.9, 1.2], "r²SCAN+rVV10": [0.42, 1.69, -4.3, -1.3, 0.9], "optB88-vdW": [0.54, 1.65, -4.0, -0.9, 1.2], "RPBE": [0.57, 1.69, -4.3, -1.2, 0.9], "bonds_at_the_saddle": "C–C 2.13 Å", "log10_prefactor": 13.6}, {"step": "CHCHC* → CHC* + CH*", "times": "2", "rev-vdW-DF2": [0.0, 1.27, 0.6, 2.9, 4.5], "r²SCAN+rVV10": [-0.08, 1.32, 0.2, 2.5, 4.1], "optB88-vdW": [0.05, 1.3, 0.4, 2.7, 4.3], "RPBE": [0.01, 1.29, 0.5, 2.8, 4.4], "bonds_at_the_saddle": "C–C 2.00 Å", "log10_prefactor": 14.1}, {"step": "CHC* → CH* + C*", "times": "2", "rev-vdW-DF2": [-0.72, 0.72, 5.1, 6.4, 7.3], "r²SCAN+rVV10": [-0.79, 0.73, 5.1, 6.4, 7.3], "optB88-vdW": [-0.68, 0.74, 5.0, 6.3, 7.2], "RPBE": [-0.65, 0.76, 4.8, 6.1, 7.1], "bonds_at_the_saddle": "C–C 2.29 Å", "log10_prefactor": 12.8}, {"step": "CH* → C* + H*", "times": "3", "rev-vdW-DF2": [0.47, 1.1, 2.6, 4.5, 5.8], "r²SCAN+rVV10": [0.37, 1.05, 3.2, 4.9, 6.2], "optB88-vdW": [0.5, 1.9, 3.9, 5.3], "RPBE": [0.54, 1.9, 3.9, 5.3], "bonds_at_the_saddle": "C–H 1.53 Å", "log10_prefactor": 14.2}, {"step": "CHCCHCHC* + C* → CCHCHCCHC*", "times": "4", "rev-vdW-DF2": [-0.17, 1.11, 1.1, 3.2, 4.6], "r²SCAN+rVV10": [-0.1, 1.21, 0.0, 2.3, 3.9], "optB88-vdW": [-0.2, 1.07, 1.6, 3.5, 4.9], "RPBE": [-0.21, 1.1, 1.3, 3.3, 4.8], "bonds_at_the_saddle": "C–C 2.23 Å", "log10_prefactor": 13.0}, {"step": "CCHCHCCHC* + C* → CCHCHC(C)CHC*", "times": "4", "rev-vdW-DF2": [-0.07, 1.39, -2.1, 0.5, 2.3], "r²SCAN+rVV10": [0.01, 1.43, -2.6, 0.1, 1.9], "optB88-vdW": [-0.04, 1.46, -2.8, -0.1, 1.8], "RPBE": [-0.05, 1.56, -3.9, -1.1, 1.0], "bonds_at_the_saddle": "C–C 2.71 Å", "log10_prefactor": 12.7}, {"step": "2 CH* → C2H2*", "times": "13/2", "rev-vdW-DF2": [0.63, 1.26, -0.6, 1.8, 3.5], "r²SCAN+rVV10": [0.71, 1.31, -1.2, 1.3, 3.0], "optB88-vdW": [0.56, 1.23, -0.3, 2.0, 3.6], "RPBE": [0.58, 1.23, -0.3, 2.0, 3.6], "bonds_at_the_saddle": "C–C 2.33 Å", "log10_prefactor": 12.9}, {"step": "C2H2* + H* → CH2CH*", "times": "13/2", "rev-vdW-DF2": [0.35, 0.67, 5.7, 6.9, 7.8], "r²SCAN+rVV10": [0.48, 0.69, 5.4, 6.7, 7.6], "optB88-vdW": [0.29, 0.71, 5.3, 6.6, 7.5], "RPBE": [0.29, 0.67, 5.7, 6.9, 7.8], "bonds_at_the_saddle": "C–H 1.37 Å", "log10_prefactor": 12.8}, {"step": "CH2CH* + H* → C2H4*", "times": "13/2", "rev-vdW-DF2": [0.17, 0.45, 8.0, 8.8, 9.4], "r²SCAN+rVV10": [0.25, 0.45, 8.0, 8.8, 9.4], "optB88-vdW": [0.08, 0.48, 7.6, 8.5, 9.2], "RPBE": [0.06, 0.45, 8.0, 8.8, 9.4], "bonds_at_the_saddle": "C–H 1.48 Å", "log10_prefactor": 12.7}, {"step": "C2H4* → C2H4(g)", "times": "13/2", "rev-vdW-DF2": [1.39, 1.39, 2.7, 5.1, 6.8], "r²SCAN+rVV10": [1.6, 1.6, 0.4, 3.2, 5.2], "optB88-vdW": [1.35, 1.35, 3.1, 5.5, 7.1], "RPBE": [0.61, 0.61, 11.0, 12.0, 12.7], "log10_prefactor": 17.3}]}]}, "competing_reactions": {"fastest_steps_of_each_reactant_and_ligand": {"Ir(EtCp)(chd)*": [{"step": "Ir(EtCp)(chd)* → Ir(chd)* + (EtCp)*", "note": "Its top is the highest of several saddles.", "rev-vdW-DF2": [-2.9, 0.42, 9.3, 9.9, 10.4], "r²SCAN+rVV10": [-3.12, 0.38, 9.8, 10.3, 10.7], "optB88-vdW": [-2.75, 0.55, 8.0, 8.8, 9.4], "RPBE": [-2.21, 1.06, 2.5, 4.3, 5.6], "bonds_at_the_saddle": "Ir–C 2.13 Å", "log10_prefactor": 13.6}, {"step": "Ir(EtCp)(chd)* → Ir(cyclo[CH2CHCHCHCHCH])(EtCp)* + H*", "values": "as above"}, {"step": "Ir(EtCp)(chd)* → Ir(cyclo[C(CHCH3)CHCHCHCH])(chd)* + H*", "rev-vdW-DF2": [-2.99, 0.61, 8.1, 9.1, 9.9], "r²SCAN+rVV10": [-3.33, 0.62, 7.9, 9.0, 9.8], "optB88-vdW": [-2.77, 0.73, 6.8, 8.0, 9.0], "RPBE": [-1.42, 0.77, 6.4, 7.7, 8.7], "bonds_at_the_saddle": "C–H 1.44 Å", "log10_prefactor": 14.5}, {"step": "Ir(EtCp)(chd)* → Ir(EtCp)(chd)(g)", "rev-vdW-DF2": [1.29, 1.29, 5.0, 7.3, 9.0], "r²SCAN+rVV10": [1.71, 1.71, 0.5, 3.6, 5.8], "optB88-vdW": [1.39, 1.39, 3.9, 6.4, 8.2], "RPBE": [-0.55, 0.0, 13.0, 13.1, 13.1], "log10_prefactor": 18.7}], "CH3CH(CH3)OH*": [{"step": "CH3CH(CH3)OH* → CH3CH(CH3)OH(g)", "rev-vdW-DF2": [0.86, 0.86, 8.1, 9.6, 10.6], "r²SCAN+rVV10": [1.09, 1.09, 5.7, 7.6, 8.9], "optB88-vdW": [0.91, 0.91, 7.6, 9.1, 10.2], "RPBE": [-0.03, 0.0, 13.0, 13.1, 13.1], "log10_prefactor": 17.2}, {"step": "CH3CH(CH3)OH* → CH3CH(CH3)O* + H*", "values": "as above"}, {"step": "CH3CH(CH3)OH* → CH3C(CH3)OH* + H*", "rev-vdW-DF2": [-0.17, 0.8, 6.6, 7.8, 8.7], "r²SCAN+rVV10": [-0.3, 0.85, 6.1, 7.4, 8.4], "optB88-vdW": [-0.1, 0.86, 5.9, 7.3, 8.3], "RPBE": [0.25, 5.1, 6.6, 7.7], "bonds_at_the_saddle": "C–H 1.86 Å", "log10_prefactor": 14.9}], "(EtCp)*": [{"step": "(EtCp)* → cyclo[C(CHCH3)CHCHCHCH]* + H*", "rev-vdW-DF2": [-0.56, 0.42, 9.7, 10.3, 10.8], "r²SCAN+rVV10": [-0.69, 0.35, 10.5, 10.9, 11.3], "optB88-vdW": [-0.5, 0.51, 8.7, 9.5, 10.0], "RPBE": [-0.36, 0.56, 8.2, 9.0, 9.7], "bonds_at_the_saddle": "C–H 1.39 Å", "log10_prefactor": 14.0}], "chd*": [{"step": "chd* → cyclo[CH2CHCHCHCHCH]* + H*", "rev-vdW-DF2": [-0.48, 0.44, 9.2, 9.8, 10.3], "r²SCAN+rVV10": [-0.6, 0.4, 9.6, 10.2, 10.6], "optB88-vdW": [-0.42, 0.53, 8.2, 9.0, 9.6], "RPBE": [-0.35, 0.56, 7.9, 8.8, 9.4], "bonds_at_the_saddle": "C–H 1.48 Å", "log10_prefactor": 13.7}, {"step": "chd* → chd(g)", "rev-vdW-DF2": [2.53, 2.53, -7.9, -3.2, 0.0], "r²SCAN+rVV10": [2.96, 2.96, -12.5, -7.0, -3.3], "optB88-vdW": [2.38, 2.38, -6.3, -1.9, 1.1], "RPBE": [0.81, 0.81, 10.5, 11.9, 12.9], "log10_prefactor": 19.0}]}, "the_precursor_alone": {"about": "One dose and purge of the precursor on the clean face at 400 °C, in rev-vdW-DF2's simulation.", "gases_given_off_less_taken_up_per_nm2": {"H2(g)": 7.2, "C6H6(g)": 0.3}, "left_on_each_nm2": {"CCHCHC(C)CHC*": 1.3, "CCHCHCHC*": 1.1, "CCHCHC*": 0.45, "C*": 0.38}, "one_of_its_routes": "Ir(EtCp)(chd)(g) → Ir(s) + C6H6(g) + CCHCHC(C)CHC* + 4 H2(g)", "steps": [{"step": "Ir(EtCp)(chd)(g) → Ir(EtCp)(chd)*", "values": "as above"}, {"step": "Ir(EtCp)(chd)* → Ir(chd)* + (EtCp)*", "values": "as above"}, {"step": "Ir(chd)* → Ir(cyclo[CH2CHCHCHCHCH])* + H*", "rev-vdW-DF2": [-0.08, 0.57, 8.1, 8.8, 9.4], "r²SCAN+rVV10": [-0.14, 0.59, 7.8, 8.7, 9.2], "optB88-vdW": [-0.04, 0.58, 8.0, 8.8, 9.3], "RPBE": [0.04, 0.87, 4.9, 6.2, 7.2], "bonds_at_the_saddle": "C–H 1.53 Å", "log10_prefactor": 13.9}, {"step": "(EtCp)* → cyclo[C(CHCH3)CHCHCHCH]* + H*", "values": "as above"}, {"step": "Ir(cyclo[CH2CHCHCHCHCH])* → Ir* + cyclo[CH2CHCHCHCHCH]*", "rev-vdW-DF2": [0.1, 0.68, 4.5, 5.6, 6.4], "r²SCAN+rVV10": [0.0, 0.62, 5.2, 6.2, 6.9], "optB88-vdW": [0.19, 0.78, 3.5, 4.8, 5.7], "RPBE": [0.91, 1.55, -4.7, -2.0, -0.1], "bonds_at_the_saddle": "Ir–C 2.31 Å", "log10_prefactor": 11.6}, {"step": "cyclo[C(CHCH3)CHCHCHCH]* → cyclo[C(CHCH2)CHCHCHCH]* + H*", "values": "as above"}, {"step": "cyclo[C(CHCH2)CHCHCHCH]* → cyclo[C(CHCH)CHCHCHCH]* + H*", "values": "as above"}, {"step": "cyclo[C(CHCH)CHCHCHCH]* → cyclo[C(CHC)CHCHCHCH]* + H*", "values": "as above"}, {"step": "cyclo[C(CHC)CHCHCHCH]* → cyclo[C(CHC)CCHCHCH]* + H*", "values": "as above"}, {"step": "cyclo[CH2CHCHCHCHCH]* → C6H6* + H*", "values": "as above"}, {"step": "cyclo[C(CHC)CCHCHCH]* → cyclo[C(CHC)CCCHCH]* + H*", "values": "as above"}, {"step": "cyclo[C(CHC)CCCHCH]* → CCHCHC(C)CHC*", "values": "as above"}, {"step": "C6H6* → C6H6(g)", "rev-vdW-DF2": [2.29, 2.29, -6.0, -1.8, 1.1], "r²SCAN+rVV10": [2.73, 2.73, -10.8, -5.8, -2.3], "optB88-vdW": [2.04, 2.04, -3.4, 0.3, 2.9], "RPBE": [0.5, 0.5, 13.0, 13.1, 13.1], "log10_prefactor": 18.3}, {"step": "2 H* → H2*", "times": "4", "rev-vdW-DF2": [0.96, 1.01, 4.0, 6.0, 7.3], "r²SCAN+rVV10": [1.18, 1.19, 2.2, 4.4, 6.0], "optB88-vdW": [0.88, 0.95, 4.7, 6.5, 7.8], "RPBE": [0.77, 0.93, 4.9, 6.7, 7.9], "bonds_at_the_saddle": "H–H 0.76 Å", "log10_prefactor": 14.9}, {"step": "H2* → H2(g)", "times": "4", "rev-vdW-DF2": [0.05, 0.05, 11.1, 11.0, 11.0], "r²SCAN+rVV10": [0.06, 0.06, 11.0, 10.9, 10.9], "optB88-vdW": [0.06, 0.06, 11.0, 10.9, 10.9], "RPBE": [-0.02, 0.0, 11.8, 11.6, 11.5], "log10_prefactor": 11.4}, {"step": "Ir* → Ir(s)", "values": "as above"}]}, "by_thermodynamics": {"about": "Each reactant's most favourable overall reaction by itself or with the film, whatever its rate, among the calculated solids and this network's gases, by rev-vdW-DF2's free energy at 300 °C.", "Ir(EtCp)(chd)": {"reaction": "Ir(EtCp)(chd)(g) → Ir(s) + 35/4 C(s) + 17/4 CH4(g)", "electronic energy, and free energy at 200, 300 and 400 °C with each gas at 1 bar, in eV": {"rev-vdW-DF2": [-5.58, -7.75, -8.15, -8.54], "r²SCAN+rVV10": [-5.75, -7.93, -8.33, -8.71], "optB88-vdW": [-5.77, -7.94, -8.34, -8.73], "RPBE": [-4.66, -6.84, -7.24, -7.62]}, "agreement": "The functionals agree on the sign at 300 °C, where they differ by up to 1.10 eV, or 14% of its mean size."}, "CH3CH(CH3)OH": {"reaction": "CH3CH(CH3)OH(g) → 1/2 C(s) + 1/2 CO2(g) + 2 CH4(g)", "electronic energy, and free energy at 200, 300 and 400 °C with each gas at 1 bar, in eV": {"rev-vdW-DF2": [-0.65, -1.7, -1.89, -2.07], "r²SCAN+rVV10": [-0.63, -1.68, -1.87, -2.05], "optB88-vdW": [-0.7, -1.75, -1.94, -2.12], "RPBE": [-1.99, -2.18, -2.36]}}}, "decomposition_in_the_gas": {"method": "Single points in Gaussian bases in our DFT code, on PBE0-D3(BJ) structures, for the single steps that a search with the learned potential OrbMol-v2 found likeliest. Saddles have transition-state theory's rates, and bonds that break without one a ceiling, from rejoining at every collision. The rates are for 10 Pa of the vapour in 100 Pa of N2, and are forward ones alone, so less is lost where the products rejoin. Surfaces, chains and routes of several steps aren't counted, and can be far faster. Against 5 measured rates of silanes' and aluminium alkyls' eliminations at high pressure, the rates were off by a mean factor of 18.1 in ωB97M-V, 19.8 in PBE0-D3(BJ) and 86.0 in r²SCAN-D4. As free-energy barriers, in ωB97M-V, 8 differences between them of over 0.2 eV (0.68 on average) were 29% off, and 100% had the right sign. So ωB97M-V missed our pass mark (tenfold, with differences under 50% off and 85% right in sign). No transition metal's rate was checked, nor the slowing at low pressure. These rates aren't in the simulation.", "Ir(EtCp)(chd)": {"fastest_at_400_°C": "Ir(EtCp)(chd) → Ir(cyclo[C(CH2)CHCHCHCH])(chd) + CH3", "doubts": ["A cyclic diene can pass its hydrogens to the metal and on to another ligand, or lose them as H2, in several steps, which the total lacks."], "log10 of a ceiling on the calculated channels' forward rate per second at 200, 300 and 400 °C": {"ωB97M-V": [-18.8, -12.1, -7.4], "PBE0-D3(BJ)": [-17.1, -10.7, -6.2], "r²SCAN-D4": [-13.6, -7.8, -3.8], "ωB97M(2)": [-19.1, -12.3, -7.6], "CCSD(T)": [-18.1, -11.6, -7.0]}}, "CH3CH(CH3)OH": {"fastest_at_400_°C": "CH3CH(CH3)OH → CH3CHCH2 + H2O", "log10 of the calculated channels' forward rate per second at 200, 300 and 400 °C": {"ωB97M-V": [-16.1, -10.9, -7.3], "PBE0-D3(BJ)": [-15.7, -10.5, -6.9], "r²SCAN-D4": [-14.0, -9.2, -5.6], "ωB97M(2)": [-16.6, -11.3, -7.6], "CCSD(T)": [-16.9, -11.6, -7.8]}}}}, "simulated_growth": {"about": "Simulated every 25 °C. Growth is the metal's atoms a nm² in the last cycle, and counts from 0.15. It's unlimited, as in chemical vapour deposition, if it's over 30 or if a dose of the precursor by itself still deposits over a quarter as much after 200 to 1,900 s of it, on the shared steps, which lack any traps or routes that this cycle's add. That deposit may then still be changing, by tenfold or more. What one reactant deposits otherwise is named at about that share, and etching is a net loss of the metal. Such rates assume an endless supply of gas. Self-limited growth needn't be saturated, since the cycle may clear the residues that stop a reactant by itself. A window is where growth is self-limited, the metal's share of the deposit is within 9 at.% of the film's, the precursor doesn't go on depositing with its residues, and no foreign solid is named. One is named only if it's favoured at the end of every dose (in unlimited growth, of the precursor's), among the elements and the incomplete set of compounds, nearly all binary, that were calculated. The face also has to hold over one atom a nm² of each of its foreign elements, even if only in whole ligands, so a solid may be favoured within a window too. Of several, the one that gains most for each of its atoms is named, though another may be more stable. All four functionals put every checked deposition from a halide, a carbonyl or RuO4 too far uphill, by about half of its enthalpy's mean size, so a lack of growth, or etching, may be false even where they agree.", "doubt": "The precursor's carbon has no sink in the model's main runs, so any that stays shuts the face, and limits the growth by assumption. A lack of deposition by the precursor alone, or a window's upper end, is therefore no sign that it's stable. In the other limit, if its carbon can also become graphite with no barrier, which may be too easy, the precursor alone first goes on depositing at 350 °C in rev-vdW-DF2. Only bare C atoms and chains become graphite, so any other fragments can jam the face, and delay that by over 100 K.", "rev-vdW-DF2": {"outcomes": {"50 to 650 °C": "no growth of Ir, with solid C favoured"}, "°C": [100, 150, 200, 250, 300, 350, 400], "Ir in a cycle": [0, 0, 0, 0, 0, 0, 0], "Ir from the precursor alone, with no sink for its carbon": [0, 0, 0, 0, 0, 0, 0], "Ir from the precursor alone, if its residues can form solids, and its carbon graphite, with no barrier": [0, 0, 0, 0, 0, 0.45, 3.6], "C left in broken ligands by its first dose": [16, 17, 17, 16, 17, 17, 17], "at_400_°C_where_the_cycles_give_no_growth": {"left_on_each_nm2": {"CCHCHC*": 2.4, "CCHCHCHC*": 0.8, "CCHCHC(C)CHC*": 0.67}, "most_limiting_step": "Ir(EtCp)(chd)* → Ir(chd)* + (EtCp)*, in the dose and purge of Ir(EtCp)(chd). Its barrier on the bare face is 0.42 eV. Made ten times faster both ways, it raises the growth a few cycles later from 0.0014 to 0.0071, the most of 28 tried that pile up no residue. Over the last 20 of 200 more cycles the mean growth is 0.0024 with that haste, and 0.0013 without."}}, "r²SCAN+rVV10": {"outcomes": {"50 to 650 °C": "no growth of Ir, with solid C favoured"}, "°C": [100, 150, 200, 250, 300, 350, 400], "Ir in a cycle": [0, 0, 0, 0, 0, 0, 0], "Ir from the precursor alone, with no sink for its carbon": [0, 0, 0, 0, 0, 0, 0], "Ir from the precursor alone, if its residues can form solids, and its carbon graphite, with no barrier": [0, 0, 0, 0, 0, 0, 2.2], "C left in broken ligands by its first dose": [17, 17, 18, 17, 17, 18, 18], "at_400_°C_where_the_cycles_give_no_growth": {"left_on_each_nm2": {"CCHCHCHC*": 1.2, "CCHCHC(C)CHC*": 1.1}, "most_limiting_step": "None was confirmed. Making Ir(EtCp)(chd)* → Ir(cyclo[C(CHCH3)CHCHCHCH])(chd)* + H* ten times faster both ways raises the growth a few cycles later from 0.0002 to 0.00092, the most of 26 tried that pile up no residue, but that gain fades. Over the last 20 of 200 more cycles the mean growth is 1.5e-05 with that haste, and 6.5e-06 without. No other step was followed so long."}}, "optB88-vdW": {"outcomes": {"50 to 650 °C": "no growth of Ir, with solid C favoured"}, "°C": [100, 150, 200, 250, 300, 350, 400], "Ir in a cycle": [0, 0, 0, 0, 0, 0, 0], "Ir from the precursor alone, with no sink for its carbon": [0.018, 0, 0, 0, 0, 0, 0], "Ir from the precursor alone, if its residues can form solids, and its carbon graphite, with no barrier": [0.018, 0, 0, 0, 0, 0.87, 4.6], "C left in broken ligands by its first dose": [10, 15, 17, 17, 18, 18, 18], "at_400_°C_where_the_cycles_give_no_growth": {"left_on_each_nm2": {"CCHCHC(C)CHC*": 1.6, "CCHCHCHC*": 0.79, "CCHCHC*": 0.78}, "most_limiting_step": "Ir(EtCp)(chd)* → Ir(cyclo[CH2CHCHCHCHCH])(EtCp)* + H*, in the dose and purge of Ir(EtCp)(chd). Its barrier on the bare face is 0.51 eV. Made ten times faster both ways, it raises the growth a few cycles later from 0.00084 to 0.0068, the most of 2 tried that pile up no residue. Over the last 20 of 200 more cycles the mean growth is 0.0059 with that haste, and 0.00077 without."}}, "RPBE": {"outcomes": {"50 to 650 °C": "no growth of Ir"}, "°C": [100, 150, 200, 250, 300, 350, 400], "Ir in a cycle": [0, 0, 0, 0, 0, 0, 0], "Ir from the precursor alone, with no sink for its carbon": [0, 0, 0, 0, 0, 0, 0], "Ir from the precursor alone, if its residues can form solids, and its carbon graphite, with no barrier": [0, 0, 0, 0, 0, 0, 0], "C left in broken ligands by its first dose": [0, 0, 0, 0, 0, 0, 0], "at_400_°C_where_the_cycles_give_no_growth": {"left_on_each_nm2": {}, "most_limiting_step": "Ir(EtCp)(chd)* → Ir(cyclo[CH2CHCHCHCHCH])(EtCp)* + H*, in the dose and purge of Ir(EtCp)(chd). Its barrier on the bare face is 0.06 eV. Made ten times faster both ways, it raises the growth a few cycles later from 1.3e-05 to 2.3e-05, the most of 29 tried that pile up no residue. Over the last 20 of 200 more cycles the mean growth is 2.3e-05 with that haste, and 1.3e-05 without."}}, "rev-vdW-DF2, if every adsorbate crowds every other": {"50 to 650 °C": "no growth of Ir, with solid C favoured"}}, "one_simulated_cycle": {"about": "Cycle 100 of rev-vdW-DF2's simulation at 400 °C, on each nm². Only the largest amounts are given.", "doses": [{"dose": "Ir(EtCp)(chd)", "gases_given_off_less_taken_up": {}, "left_after_its_purge": {"CCHCHC*": 2.4, "CCHCHCHC*": 0.8, "CCHCHC(C)CHC*": 0.67}}, {"dose": "CH3CH(CH3)OH", "gases_given_off_less_taken_up": {}, "left_after_its_purge": {"CCHCHC*": 2.4, "CCHCHCHC*": 0.8, "CCHCHC(C)CHC*": 0.67}}]}, "simulated_window_up_to_400_°C": {"rev-vdW-DF2": "none", "r²SCAN+rVV10": "none", "optB88-vdW": "none", "RPBE": "none", "agreement": "No functional has one.", "rev-vdW-DF2, if every adsorbate crowds every other": "none"}}